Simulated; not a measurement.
{"formula": "Cs2PuI2Cl4", "space_group": "C2/m", "property": "electric field gradients and quadrupole couplings", "method": {"name": "r²SCAN+U (U = 1 eV on Pu)", "program": "dft", "known_error": "In our tests on 74 crystals, none a known magnet or with a U, 83 quadrupole couplings lay typically 10% from the measured ones, but small ones can be far off, and in four salts with nearly degenerate d orbitals Fe's Mössbauer splittings were mostly 1.6 to 3 times too large."}, "notes": ["The gradients are for atoms at rest. Vzz is the tensor's principal value of largest size. A coupling is the size of eQVzz/h, for the isotope's tabulated quadrupole moment Q (Stone, IAEA, INDC(NDS)-0833, 2021).", "Spin–orbit coupling is left out, which can move the gradients at and beside Pu and I. In our tests it moved some heavy elements' by next to nothing, and Bi's in Bi₂Se₃ by over half.", "The gradients are those of the magnetic state, whose order, uneven filling of the orbitals or slight distortion can give a site a gradient or an asymmetry that the structure's symmetry forbids. Where it makes a site's atoms differ, the largest is given. An NQR line leaves out the hyperfine field of that order, which would split it.", "The remaining notes are on the crystal's structure and ground state.", "r²SCAN+U can choose the wrong magnetic order, or give one to a crystal that really has none."], "caution": "Some of these results are doubtful; see the notes after them.", "structure": {"cell": {"a": 13.492, "b": 7.99, "c": 8.072, "beta": 125.04}, "sites": [["Cs", "4i", 0.2449, 0, 0.718], ["Pu", "2a", 0, 0, 0], ["I", "4i", 0.2716, 0, 0.2339], ["Cl", "8j", 0.022, 0.2261, 0.2511]], "relaxed_in": "r²SCAN+U (U = 1 eV on Pu)", "starting_structure": "a calculated one, made by putting other elements into a structure from the Materials Project or the Crystallography Open Database and relaxing it with the learned potential PET-OMat"}, "values": {"sites": {"Cs": {"Vzz_1e21_V_per_m2": 1.67, "asymmetry": 0.29, "isotope": "133Cs", "quadrupole_coupling_size_MHz": 0.138, "highest_NQR_line_MHz": 0.029}, "Pu": {"Vzz_1e21_V_per_m2": null}, "I": {"Vzz_1e21_V_per_m2": 18.6, "asymmetry": 0.09, "isotope": "127I", "quadrupole_coupling_size_MHz": 309, "highest_NQR_line_MHz": 92.6}, "Cl": {"Vzz_1e21_V_per_m2": 3.89, "asymmetry": 0.11, "Vzz_axis": "towards a neighbouring Pu", "isotope": "35Cl", "quadrupole_coupling_size_MHz": 7.68, "highest_NQR_line_MHz": 3.85}}}, "ground_state": {"method": "r²SCAN+U", "program": "dft", "energy_above_hull_meV_per_atom": 40, "magnetic_order": "antiferromagnetic"}, "notes_on_the_results": {"notes": ["In 10²¹ V/m², Vzz comes out as +32.4 (asymmetry 0.92) at Pu. That isn't given as a value, since the f shell may be partly filled, and this calculation can't be relied on for which of its orbitals are filled.", "Among the atoms of Cl, Vzz lies along 2 different directions.", "By Löwdin's projections, Cl's p orbital along the axis of Vzz holds 1.74 electrons, and the two across it 1.82 each on average. These counts move charge from anions to cations, so they compare only between sites with like neighbours, and to about 0.03 electron. In our tests an imbalance of under 0.2 electron followed the gradient poorly.", "Where the asymmetry is near 1, Vzz's sign and axis say little.", "The remaining notes are on the crystal's structure and ground state.", "The ground state's moments on plutonium are the spins alone, without the orbital moments that spin–orbit coupling brings. The real moments on plutonium, and their order, may be quite different, or they may vanish.", "The electrons with a U may settle in several states, and this is the lowest that a search found in this cell."]}, "run_times": {"this_property": ["r²SCAN+U single point with electric field gradients (18 atoms, 64 k-points, spin-polarised): 52 s on 16 vCPUs (Intel Xeon).", "r²SCAN+U single point (18 atoms, 64 k-points, spin-polarised): 66 s on 16 vCPUs (Intel Xeon).", "Together these used 31 vCPU-minutes."]}}